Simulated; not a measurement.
{"reaction": "TiCl3(OtBu) → TiCl3 + OtBu", "what": "Loss of OtBu from (tert-butoxo)trichlorotitanium as a radical, in the gas", "ligands": {"OtBu": "tert-butoxo"}, "about": "Each species is calculated as one uncharged molecule in vacuum, in its lowest form found, whatever its form in a real solid, liquid or vapour. Molecules are chosen to fill series, and some have never been made.", "series": ["Loss of OtBu from MCl3(OtBu) as a radical, in the gas", "Loss of X from TiCl3X as a radical, in the gas", "Loss of OtBu from Ti(OtBu)Z3 as a radical, in the gas"], "method": {"program": "The DFT code, in Gaussian basis sets, with all electrons and scalar relativity (X2C).", "structures": "Shapes, conformers and spins were searched with the learned potential OrbMol-v2. The lowest few of each spin were then relaxed in PBE0-D3(BJ), which also gave the harmonic vibrations. That used x2c-TZVPPall on C and H, and the energies' basis on other atoms.", "energies": "Single points on those structures, each with a search for lower electronic states, in x2c-TZVPPall (quadruple zeta from K on) with added diffuse functions, and with no counterpoise correction. Open shells are unrestricted, and so is a singlet where that lowers it. Each species has the spin that is lowest in ωB97M-V, which is the main method. ωB97M(2) is a double hybrid. Its second-order term can fail badly for a partly filled d shell, above all in the first row.", "CCSD(T)": "On restricted Hartree–Fock orbitals, in x2c-TZVPPall, plus MP2's change on going to x2c-QZVPPall with added diffuse functions. Hf to Hg instead have cc-pwCVTZ-PP and cc-pwCVQZ-PP, with core potentials. The valence is correlated, with any shells just under it, and the rest is frozen. It isn't extrapolated to a complete basis.", "thermal_terms": "An ideal gas at 1 bar, of rigid rotors with PBE0-D3(BJ)'s unscaled harmonic vibrations. The entropy of modes under about 100 cm⁻¹ is damped by Grimme's formula. Only one conformer counts, so entropies and free energies of floppy molecules are rough. All the methods share these terms, and the spin–orbit shift.", "charges_and_bond_orders": "Intrinsic charges and spin populations come from the DFT code's own form of intrinsic atomic orbitals, and bond orders are Wiberg–Mayer indices in similar orbitals.", "spin_orbit_coupling": "Only degenerate radicals' first-order lowering is counted, from their PBE0 orbitals, or for a free atom from the DFT code's built-in PBE atom."}, "check_against_measurements": "This reaction counts as unchecked, as the check had too few cases like it. On 30 measured transition metals' bond enthalpies (nearly all to F, Cl or methyl, and none of them to Zr or Hf), ωB97M-V is off by a mean of 18 kJ/mol (4.8%), and passes the marks that were set beforehand.", "check_of_the_search": "Of 139 random reactions that were searched again, with 2.5 times the effort and other random starts, 0 of 263 species and 2 of 32 saddles came out over 4 kJ/mol lower. The largest fall in a barrier was 41 kJ/mol (13%). The reaction enthalpies moved by a mean of 0.1 kJ/mol (0.04%). That leaves out 1 whose repeat hadn't ended.", "doubts": ["Some of these results are doubtful; see the notes after them."], "products_less_reactants": {"enthalpy_at_298_K_kJ_per_mol": {"ωB97M-V": 386.7, "PBE0-D3(BJ)": 392.9, "r²SCAN-D4": 419.0, "ωB97M(2)": 422.9, "CCSD(T)": 428.7}, "agreement": "The 5 values agree on its sign. They span 42 kJ/mol, or 11% of ωB97M-V's.", "its_parts_kJ_per_mol": {"ωB97M-V electronic energy": 397.6, "spin–orbit shift": -0.8, "PBE0-D3(BJ) zero-point energy": -10.7, "heating to 298 K": 0.6}, "PBE0-D3(BJ)_entropy_at_298_K_J_per_mol_K": 177, "ωB97M-V_Gibbs_energy_at_1_bar_kJ_per_mol": {"298 K": 334, "500 K": 296, "700 K": 258}, "D3(BJ)_dispersion's_part_of_PBE0's_value_kJ_per_mol": 16.8}, "the_broken_bond_in_PBE0-D3(BJ)": {"ligand": "OtBu", "distances_Å": {"Ti–O": 1.71}, "bond_order": 1.26, "relaxed_force_constant_N_per_m": 522, "ligand's_intrinsic_charge_e": -0.15, "ligand's_Bader_charge_e": -0.42, "electronic_energy_to_part_the_unrelaxed_fragments_kJ_per_mol": 436, "their_relaxation_afterwards_kJ_per_mol": {"the rest": -25, "the ligand": -7}}, "ceilings_on_the_rate": {"method": "A rough ceiling, as no path was searched: the equilibrium constant, times the rate at which the two products would rejoin if every collision of hard spheres 5 Å across did so, and at most kT/h. A barrier to rejoining, a change of spin or the need to line up makes the real rate lower, perhaps by powers of ten. It's the forward rate alone, in the high-pressure limit, so a small molecule at a reactor's pressure can be far slower, and a surface far faster. The rates aren't checked against measurements, and an error of 10 kJ/mol changes one 8-fold at 300 °C. The methods share their entropies, whose error can be tenfold too, and isn't in the spread.", "200 °C": {"log10_of_the_rate_per_s": {"ωB97M-V": -23.5, "PBE0-D3(BJ)": -24.2, "r²SCAN-D4": -27.1, "ωB97M(2)": -27.5, "CCSD(T)": -28.1}, "spread_across_methods_in_powers_of_ten": 4.6, "in_ωB97M-V": {"set_by": "the products' parting", "ΔH_kJ_per_mol": 385, "log10_of_the_prefactor_of_exp(−ΔH/RT)_per_s": 19.0}}, "300 °C": {"log10_of_the_rate_per_s": {"ωB97M-V": -16.0, "PBE0-D3(BJ)": -16.6, "r²SCAN-D4": -19.0, "ωB97M(2)": -19.3, "CCSD(T)": -19.9}, "spread_across_methods_in_powers_of_ten": 3.8, "in_ωB97M-V": {"set_by": "the products' parting", "ΔH_kJ_per_mol": 384, "log10_of_the_prefactor_of_exp(−ΔH/RT)_per_s": 19.0}}, "400 °C": {"log10_of_the_rate_per_s": {"ωB97M-V": -10.8, "PBE0-D3(BJ)": -11.3, "r²SCAN-D4": -13.3, "ωB97M(2)": -13.6, "CCSD(T)": -14.0}, "spread_across_methods_in_powers_of_ten": 3.3, "in_ωB97M-V": {"set_by": "the products' parting", "ΔH_kJ_per_mol": 383, "log10_of_the_prefactor_of_exp(−ΔH/RT)_per_s": 18.9}}}, "species": [{"species": "TiCl3(OtBu)", "name": "(tert-butoxo)trichlorotitanium", "formula": "C4H9Cl3OTi", "spin": "singlet", "starts_relaxed": {"by the learned potential": 24, "by DFT, until clearly higher": 2}, "in_PBE0-D3(BJ)": {"bonds_to_the_centre": [{"ligand": "Cl", "count": 3, "distances_Å": {"Ti–Cl": 2.192}, "bond_order": 0.98, "relaxed_force_constant_N_per_m": 244, "ligand's_intrinsic_charge_e": -0.37}, {"ligand": "OtBu", "count": 1, "distances_Å": {"Ti–O": 1.71}, "bond_order": 1.26, "relaxed_force_constant_N_per_m": 522, "ligand's_intrinsic_charge_e": -0.15}], "angles_degrees": {"Cl–Ti–Cl": [110, 111], "Cl–Ti–O": [108, 109]}, "centre's_charge_e": {"intrinsic": 1.26, "Bader": 2.14}, "dipole_moment_D": 4.39, "highest_filled_level_eV": -8.91, "orbital_gap_eV": 6.17, "zero_point_energy_kJ_per_mol": 341.8, "entropy_at_298_K_J_per_mol_K": 479, "strongest_harmonic_infrared_bands_[cm⁻¹,km/mol]": [[494, 310], [1098, 594], [1200, 184], [1395, 48], [3147, 80]], "atoms_Å": "Ti 0.000 0.000 0.000; Cl -1.200 0.803 -1.650; Cl -0.111 1.318 1.750; Cl 2.081 -0.272 -0.637; C -1.949 -2.809 1.922; C -1.168 -2.841 0.621; C 0.011 -3.795 0.696; C -2.064 -3.146 -0.565; O -0.635 -1.531 0.420; H -2.764 -2.088 1.862; H -2.371 -3.794 2.125; H -1.298 -2.532 2.752; H 0.662 -3.534 1.530; H -0.347 -4.815 0.840; H 0.592 -3.757 -0.226; H -2.506 -4.137 -0.452; H -2.868 -2.413 -0.635; H -1.492 -3.124 -1.493"}}, {"species": "TiCl3", "name": "titanium trichloride", "formula": "Cl3Ti", "spin": "doublet", "⟨S²⟩_in_ωB97M-V": 0.753, "starts_relaxed": {"by the learned potential": 16, "by DFT, until clearly higher": 5}, "in_PBE0-D3(BJ)": {"bonds_to_the_centre": [{"ligand": "Cl", "count": 3, "distances_Å": {"Ti–Cl": 2.19}, "bond_order": 0.99, "relaxed_force_constant_N_per_m": 248, "ligand's_intrinsic_charge_e": -0.4}], "angles_degrees": {"Cl–Ti–Cl": [120]}, "centre's_charge_e": {"intrinsic": 1.18, "Bader": 1.81}, "centre's_intrinsic_spin_population": 1.08, "dipole_moment_D": 0.0, "highest_filled_level_eV": -7.67, "orbital_gap_eV": 4.49, "zero_point_energy_kJ_per_mol": 9.9, "entropy_at_298_K_J_per_mol_K": 333, "strongest_harmonic_infrared_bands_[cm⁻¹,km/mol]": [[503, 340]], "atoms_Å": "Ti 0.000 0.000 0.000; Cl 0.498 -2.129 0.122; Cl -1.982 0.623 -0.694; Cl 1.484 1.506 0.572"}}, {"species": "OtBu", "name": "tert-butoxyl radical", "formula": "C4H9O", "smiles": "CC(C)(C)[O]", "spin": "doublet", "⟨S²⟩_in_ωB97M-V": 0.754}], "notes_on_the_results": {"doubts": ["ωB97M-V's reaction energy is 42 kJ/mol below CCSD(T)'s 440 (both electronic), so the main value is unsure."]}, "run_times": ["search over shapes, conformers and spins, with the learned potential OrbMol-v2, 3 runs (4 to 18 atoms): 17 to 88 s each on 4 vCPUs (AMD EPYC, Intel Xeon).", "PBE0-D3(BJ) relaxations and vibrations, in the DFT code (18 atoms): 444 s on 8 vCPUs (AMD EPYC).", "single points in four functionals, with PBE0's charges and bond orders, in the DFT code (18 atoms): 177 s on 8 vCPUs (AMD EPYC).", "PBE0-D3(BJ) relaxations and vibrations, in the DFT code, 2 runs (4 to 14 atoms): 50 to 280 s each on 4 vCPUs (AMD EPYC).", "single points in four functionals, with PBE0's charges and bond orders, in the DFT code, 2 runs (4 to 14 atoms): 59 to 85 s each on 4 vCPUs (AMD EPYC).", "CCSD(T) in a triple-zeta basis, and MP2 in a quadruple-zeta one, in the DFT code (18 atoms): 432 s on 32 vCPUs (AMD EPYC).", "CCSD(T) in a triple-zeta basis, and MP2 in a quadruple-zeta one, in the DFT code (4 atoms): 104 s on 8 vCPUs (AMD EPYC).", "CCSD(T) in a triple-zeta basis, and MP2 in a quadruple-zeta one, in the DFT code (14 atoms): 158 s on 16 vCPUs (AMD EPYC).", "PBE0-D3(BJ) single points of the two unrelaxed fragments, in the DFT code (14 atoms): 72 s on 4 vCPUs (AMD EPYC)."]}